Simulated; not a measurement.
{"formula": "Zn3As2", "space_group": "P4_2/nmc", "property": "relaxed structure and ground state", "method": {"name": "r²SCAN+D4", "program": "dft", "in_general": "The crystal is relaxed with density functional theory in a plane-wave PAW code, using r²SCAN+D4, with spin. That is r²SCAN, a meta-GGA functional, with the D4 correction for dispersion forces. DFT starts from a learned potential's guess (PET-MAD or PET-OMat) where that lies near the starting structure, and from the starting structure too where the guess goes far. A few collinear magnetic orders are tried wherever a moment survives, and the relaxation keeps the starting symmetry unless such an order lowers it. All this is at 0 K, for perfectly ordered crystals, without zero-point energy, spin–orbit coupling or a Hubbard U. D4 adds an attraction between pairs of atoms, whose strength goes by their elements, their numbers of neighbours and their estimated charges, and a term for triples. For many elements the pairs' strength can change abruptly with the number of neighbours, which put steps of up to 40 meV per atom in the energies of their measured crystals as we scaled the cells. Such steps turned up with Be, Na, Mg, K, Ca, Cr, Mn, Fe, Co, Ni, Rb, Sr, Tc, Ru, Pd, In, Sn, Cs, Ba, Eu, Re, Os, Tl and Pb, though seldom with some of them. Smaller ones, of up to about 7 meV per atom, also turned up with some of the other elements, most often Mo and W."}, "structure": {"origin_choice": 2, "cell": {"a": 8.282, "c": 11.678}, "sites": [["Zn", "8g", 0.25, 0.0291, 0.136], ["Zn", "8g", 0.25, 0.5026, 0.3942], ["Zn", "8g", 0.25, 0.5276, 0.8616], ["As", "4c", 0.75, 0.25, 0.0016], ["As", "4d", 0.25, 0.25, 0.4963], ["As", "8f", 0.0013, 0.9987, 0.25]], "relaxed_in": "r²SCAN+D4", "starting_structure": "a calculated one from the Materials Project", "before_relaxation": {"space_group": "P4_2/nmc", "origin_choice": 2, "cell": {"a": 8.327, "c": 11.736}, "sites": [["Zn", "8g", 0.25, 0.0304, 0.1362], ["Zn", "8g", 0.25, 0.5032, 0.3962], ["Zn", "8g", 0.25, 0.528, 0.8601], ["As", "4c", 0.75, 0.25, 0.0033], ["As", "4d", 0.25, 0.25, 0.4963], ["As", "8f", 0.0023, 0.9977, 0.25]]}}, "values": {"volume_Å3_per_atom": 20.03, "density_g_per_cm3": 5.74, "formation_energy_eV_per_atom": -0.211, "band_gap_eV": 0.23, "least_direct_gap_eV": 0.23, "magnetic_order": "none"}, "notes_on_the_results": {"notes": ["Relaxed Zn₃As₂: space group P4_2/nmc, 40 atoms in the primitive cell, 20.03 Å³ per atom, 5.74 g/cm³", "Neighbours: Zn1 has 4 As (1 at 2.45, 2 at 2.47 and 1 at 2.82 Å) and 3 Zn (1 at 3.03 and 2 at 3.11 Å) [ZnAs₄ tetrahedron, uneven bonds, angles 103 to 116°]. Zn2 has 4 As (1 at 2.40, 1 at 2.41 and 2 at 2.66 Å) and 5 Zn (1 at 3.03, 2 at 3.11 and 2 at 3.13 Å) [ZnAs₄ tetrahedron, uneven bonds, angles 101 to 119°]. Zn3 has 4 As (1 at 2.44, 2 at 2.47 and 1 at 2.79 Å) and 2 Zn at 3.13 Å [ZnAs₄ tetrahedron, uneven bonds, angles 103 to 115°]. As1 has 6 Zn (2 at 2.40, 2 at 2.44 and 2 at 2.82 Å). As2 has 6 Zn (2 at 2.41, 2 at 2.45 and 2 at 2.79 Å). As3 has 6 Zn (4 at 2.47 and 2 at 2.66 Å).", "Formation energy: −0.211 eV per atom, from hcp Zn (space group P6_3/mmc) and grey As (space group R-3m).", "Magnetism: no moments survive from a start with parallel spins.", "Band gap (r²SCAN+D4): 0.23 eV, direct, at Γ."]}, "run_times": {"this_calculation": ["The learned potential PET-MAD, first guess at the structure, which DFT may not use (40 atoms): 9 s on 4 vCPUs (AMD EPYC).", "r²SCAN+D4 single point, 3 runs (40 atoms): from 19 s (3×3×3 k-mesh, spin-polarised, light settings) to 31 s (18 k-points, spin-polarised) on 16 vCPUs (AMD EPYC), summing to 78 s.", "r²SCAN+D4 single point (40 atoms, 3×3×3 k-mesh, light settings): 28 s on 4 vCPUs (AMD EPYC).", "r²SCAN+D4 relaxation (40 atoms, 36 k-points, 5 steps): 71 s on 16 vCPUs (AMD EPYC).", "r²SCAN+D4 single point with band energies, 2 runs (40 atoms, 36 k-points): 22 s (bands at 4 k-points) and 61 s (bands at 42 k-points) on 16 vCPUs (AMD EPYC).", "Together these used 64 vCPU-minutes."]}}